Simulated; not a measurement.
{"formula": "Cu3Sn", "space_group": "Cmcm", "property": "electric field gradients and quadrupole couplings", "method": {"name": "r²SCAN", "program": "dft", "known_error": "In our tests on 74 crystals, 83 quadrupole couplings of various elements lay typically 10% from the measured ones, and within 25% four times in five, though small ones can be far off."}, "notes": ["The gradients are for atoms at rest. Vzz is the tensor's principal value of largest size. A coupling is the size of eQVzz/h, for the isotope's tabulated quadrupole moment Q (Stone, IAEA, INDC(NDS)-0833, 2021). A site's number counts its element's sites in the structure's order.", "Spin–orbit coupling is left out, which can move the gradients at and beside Sn. In our tests it moved some heavy elements' by next to nothing, and Bi's in Bi₂Se₃ by over half.", "The remaining notes are on the crystal's structure and ground state.", "r²SCAN puts grey tin, the reference for Sn, about 0.1 eV per atom too far below white tin, the metal (against the real difference in Mehl et al., arXiv:2010.07168). So a metal's formation energy can be about 0.1 eV too high for each Sn atom, as our fit to measured intermetallics also finds, with a wide scatter. That changes its energy above the hull only where elemental Sn is a competing phase."], "caution": "Some of these results are doubtful; see the notes after them.", "values": {"sites": {"Cu1": {"Vzz_1e21_V_per_m2": -0.79, "asymmetry": 0.07, "Vzz_axis": "along c", "isotope": "63Cu", "quadrupole_coupling_size_MHz": 4.2, "highest_NQR_line_MHz": 2.1}, "Cu2": {"Vzz_1e21_V_per_m2": 0.78, "asymmetry": 0.79, "Vzz_axis": "along b", "isotope": "63Cu", "quadrupole_coupling_size_MHz": 4.13, "highest_NQR_line_MHz": 2.27}, "Cu3": {"Vzz_1e21_V_per_m2": -0.74, "asymmetry": 0.7, "Vzz_axis": "along c", "isotope": "63Cu", "quadrupole_coupling_size_MHz": 3.94, "highest_NQR_line_MHz": 2.13}, "Cu4": {"Vzz_1e21_V_per_m2": -0.69, "asymmetry": 0.27, "Vzz_axis": "along c", "isotope": "63Cu", "quadrupole_coupling_size_MHz": 3.65, "highest_NQR_line_MHz": 1.85}, "Cu5": {"Vzz_1e21_V_per_m2": -0.77, "asymmetry": 0.08, "Vzz_axis": "along c", "isotope": "63Cu", "quadrupole_coupling_size_MHz": 4.11, "highest_NQR_line_MHz": 2.06}, "Cu6": {"Vzz_1e21_V_per_m2": 0.83, "asymmetry": 0.81, "Vzz_axis": "towards a neighbouring Sn", "isotope": "63Cu", "quadrupole_coupling_size_MHz": 4.43, "highest_NQR_line_MHz": 2.44}, "Cu7": {"Vzz_1e21_V_per_m2": 1.93, "asymmetry": 0.19, "Vzz_axis": "towards a neighbouring Sn", "isotope": "63Cu", "quadrupole_coupling_size_MHz": 10.2, "highest_NQR_line_MHz": 5.15}, "Cu8": {"Vzz_1e21_V_per_m2": 1.93, "asymmetry": 0.09, "Vzz_axis": "towards a neighbouring Sn", "isotope": "63Cu", "quadrupole_coupling_size_MHz": 10.3, "highest_NQR_line_MHz": 5.14}, "Cu9": {"Vzz_1e21_V_per_m2": 1.84, "asymmetry": 0.1, "Vzz_axis": "towards a neighbouring Sn", "isotope": "63Cu", "quadrupole_coupling_size_MHz": 9.77, "highest_NQR_line_MHz": 4.89}, "Cu10": {"Vzz_1e21_V_per_m2": 1.69, "asymmetry": 0.03, "Vzz_axis": "towards a neighbouring Sn", "isotope": "63Cu", "quadrupole_coupling_size_MHz": 8.99, "highest_NQR_line_MHz": 4.5}, "Sn1": {"Vzz_1e21_V_per_m2": -1.8, "asymmetry": 0.57}, "Sn2": {"Vzz_1e21_V_per_m2": -1.92, "asymmetry": 0.98}, "Sn3": {"Vzz_1e21_V_per_m2": 1.48, "asymmetry": 0.72}, "Sn4": {"Vzz_1e21_V_per_m2": null}, "Sn5": {"Vzz_1e21_V_per_m2": null}}}, "structure": {"cell": {"a": 5.496, "b": 47.866, "c": 4.269}, "sites": [["Cu", "4c", 0, 0.0301, 0.25], ["Cu", "4c", 0, 0.1291, 0.25], ["Cu", "4c", 0, 0.2295, 0.25], ["Cu", "4c", 0, 0.3298, 0.25], ["Cu", "4c", 0, 0.4306, 0.25], ["Cu", "8g", 0.2366, 0.9843, 0.25], ["Cu", "8g", 0.2429, 0.5843, 0.25], ["Cu", "8g", 0.2451, 0.6845, 0.25], ["Cu", "8g", 0.2464, 0.7846, 0.25], ["Cu", "8g", 0.2486, 0.8845, 0.25], ["Sn", "4c", 0, 0.534, 0.25], ["Sn", "4c", 0, 0.6345, 0.25], ["Sn", "4c", 0, 0.7346, 0.25], ["Sn", "4c", 0, 0.8344, 0.25], ["Sn", "4c", 0, 0.9335, 0.25]], "relaxed_in": "r²SCAN", "starting_structure": "a measured one from the Crystallography Open Database"}, "ground_state": {"method": "r²SCAN", "program": "dft", "energy_above_hull_meV_per_atom": 31, "magnetic_order": "none"}, "notes_on_the_results": {"notes": ["In 10²¹ V/m², Vzz comes out as +0.99 (asymmetry 0.86) at Sn4 and −1.11 (asymmetry 0.51) at Sn5. That isn't given as a value, since it changes much with the k-points.", "At Cu1, a coarser mesh of k-points changes the gradient by 16%.", "At Cu2, a coarser mesh of k-points changes the gradient by 16%.", "At Cu3, a coarser mesh of k-points changes the gradient by 12%.", "At Cu5, a coarser mesh of k-points changes the gradient by 7%.", "At Cu6, a coarser mesh of k-points changes the gradient by 13%.", "At Cu9, a coarser mesh of k-points changes the gradient by 5%.", "At Cu10, a coarser mesh of k-points changes the gradient by 7%.", "By Löwdin's projections, Cu7's d orbitals hold 9.78 electrons, and dxy + dx²−y² − (dxz + dyz)/2 − dz² is 0.00, with z along the axis of Vzz; Cu8's d orbitals hold 9.78 electrons, and dxy + dx²−y² − (dxz + dyz)/2 − dz² is 0.00, with z along the axis of Vzz; Cu9's d orbitals hold 9.78 electrons, and dxy + dx²−y² − (dxz + dyz)/2 − dz² is 0.00, with z along the axis of Vzz. These counts move charge from anions to cations, so they compare only between sites with like neighbours, and to about 0.03 electron. A positive imbalance makes Vzz more positive, but uneven p orbitals, which aren't counted, often outweigh it.", "At Sn1, Sn2 and Sn3, a coarser mesh of k-points may change the gradient by up to a quarter, or by 0.04 × 10²¹ V/m² where it is small.", "Where the asymmetry is near 1, Vzz's sign and axis say little."]}, "run_times": {"this_property": ["r²SCAN single point with electric field gradients, 2 runs (40 atoms): 35 s (90 k-points) and 56 s (192 k-points) on 16 vCPUs (AMD EPYC).", "r²SCAN single point (40 atoms, 196 k-points): 3.1 min on 16 vCPUs (Intel Xeon).", "Together these used 75 vCPU-minutes."]}}